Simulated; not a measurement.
{"formula": "Cs3La3PuTe8", "space_group": "R-3m", "property": "Bader charges", "method": {"name": "r²SCAN+rVV10, with Bader's analysis of the density", "program": "our DFT code", "known_error": "In our tests on over 100 crystals, our DFT code's and VASP's mean charges of an element differed by 0.01 e in the median, and by about 0.3 e at most, in perchlorates, where our DFT code's match a calculation with all the electrons."}, "notes": ["Sites are numbered by element in the order of the structure's list, and are given only where an element's atoms differ by 0.05 e or more.", "A Bader charge is not an oxidation state: in a salt it's usually smaller, and in an alloy it also counts how the atoms share the space.", "Our own script averages the atoms' charges, and gives any maximum of the density on a bond between two like atoms of a non-metal or metalloid to those atoms.", "The values leave out spin–orbit coupling.", "The remaining notes are on the crystal's structure and ground state.", "A partly filled 5f shell has several states in r²SCAN, and a calculation can end in one that is up to 0.1 eV per atom above the lowest, with another gap and another ranking of the magnetic orders.", "r²SCAN+rVV10 can choose the wrong magnetic order, or give one to a crystal that really has none."], "caution": "The crystal's structure or ground state is in some doubt; see the notes after the results.", "values": {"mean_charges_e": {"Cs": 0.78, "La": 1.76, "Pu": 1.66, "Te": -1.16}, "charges_of_unlike_sites_e": {"Te1": -1.25, "Te2": -1.13}, "mean_basin_volumes_Å3": {"Cs": 40.9, "La": 23.9, "Pu": 22.5, "Te": 52.1}}, "structure": {"cell": {"a": 9.29, "c": 26.961}, "sites": [["Cs", "9d", 0.5, 0, 0.5], ["La", "9e", 0.5, 0, 0], ["Pu", "3a", 0, 0, 0], ["Te", "6c", 0, 0, 0.267], ["Te", "18h", 0.1598, 0.8402, 0.0637]], "relaxed_in": "r²SCAN+rVV10", "starting_structure": "a calculated one from the Alexandria database"}, "ground_state": {"method": "r²SCAN+rVV10", "program": "our DFT code", "energy_above_hull_meV_per_atom": 57, "magnetic_order": "antiferromagnetic"}, "notes_on_the_results": {"notes": ["The basins leave out 6% of the cell, where the density is under 0.001 electrons per bohr³.", "The remaining notes are on the crystal's structure and ground state.", "The ground state's moments on plutonium are the spins alone, without the orbital moments that spin–orbit coupling brings. The real moments on plutonium, and their order, may be quite different, or they may vanish.", "In its magnetic order, a distortion strains the crystal by up to 0.2%, which is averaged out in the structure that is given.", "The ground state's band edges weren't searched for again with spin–orbit coupling, so its gap with that may be too wide.", "In r²SCAN+rVV10, a gap as narrow as this crystal's is often half the real one, or less."]}, "run_times": {"this_property": ["Our DFT code, r²SCAN+rVV10 single point with Bader charges (30 atoms, 30 k-points, spin-polarised): 7.1 min on 16 vCPUs (Intel Xeon)."]}}